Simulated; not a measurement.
{"formula": "Ba2TiO4", "space_group": "P2_1/c", "property": "a calculation that gave no result", "of": {"calculation": "a search for hops corrected by DFT", "settings": {"ion": "Ba", "by": "interstitial", "directions": 1}}, "method": {"name": "a search for hops corrected by DFT, for the crystal as relaxed in r²SCAN", "program": "UPET 0.3.1, and the DFT code"}, "notes": ["The remaining notes are on the crystal's structure and ground state.", "In a wide-gap oxide of Ti, V, Nb, Ta, Mo or W, the gap in r²SCAN is typically 0 to 15% below the measured edge of absorption, by our tests."], "structure": {"cell": {"a": 6.148, "b": 7.682, "c": 11.873, "beta": 117.45}, "sites": [["Ba", "4e", 0.0251, -0.0011, 0.3007], ["Ba", "4e", 0.3069, 0.1594, 0.0743], ["Ti", "4e", 0.3434, 0.72, 0.0828], ["O", "4e", 0.1424, 0.6755, 0.6375], ["O", "4e", 0.2591, 0.6813, 0.4281], ["O", "4e", 0.2791, 0.0091, 0.5655], ["O", "4e", 0.3336, 0.2397, 0.8116]], "relaxed_in": "r²SCAN", "starting_structure": "a measured one from the Crystallography Open Database"}, "ground_state": {"method": "r²SCAN", "program": "dft", "energy_above_hull_meV_per_atom": 0, "magnetic_order": "none"}, "notes_on_the_results": {"notes": ["No barrier is given for interstitial Ba, since one candidate hop's saddle wasn't reached or wasn't sought, and the learned potential's rough energy halfway along it, 0.53 eV in this supercell, leaves open that this hop gives a lower path, once 0.24 eV is allowed for that energy's error. The search ran in the learned potential PET-MAD, in a supercell of 56 atoms that repeats every 9.8 Å, with the crystal's lattice held. The interstitial is made by adding Ba²⁺, against a uniform background charge. As the potential relaxes it in this supercell, without DFT, the interstitial can rest in several forms. Form A is at (0.59, 0.40, 0.16), with 6 O at 2.43 to 2.72 Å, 3 Ti at 3.12 to 3.23 Å and 2 Ba at 3.07 to 3.12 Å. Form B, which is 0.50 eV higher, is at (0.65, 0.03, 0.22), with 5 O at 2.47 to 2.84 Å, 1 more O at 2.97 Å, 2 Ti at 2.86 to 3.13 Å and 2 Ba at 3.06 to 3.17 Å. Energies are counted from the interstitial's lowest form, and the potential's values, in the same supercell, are in brackets. Those values, all of the potential's other figures below and the lengths of the hops come from structures that the potential relaxed and DFT didn't. The interstitial's hops calculated in r²SCAN are one from form A to form B, of 2.92 Å, with its saddle at 0.67 eV (0.67); one from form A to form A, in which 2 atoms move together, by 4.85 and 2.42 Å, at 0.74 eV (0.71). The potential's own energies, on structures that it relaxed and DFT didn't, give 0.71 eV in this supercell. Taken as they stand, DFT's give a path along [201] at 0.74 eV. That figure is at best an upper limit, and doesn't count as a value. The potential's own figures are also in doubt, since the top of a hop that may decide the barrier changes from 0.71 to 1.09 eV between supercells of 56 and 224 atoms. Within one search, any second potential only recalculates the energies, with no atom moved, and its figures aren't given here."]}, "run_times": {"this_calculation": ["The learned potential PET-MAD, relaxations and nudged elastic bands for an interstitial's hops, then single points of the smaller cell in PET-OMat (57 atoms, at least 20 paths, minima and saddles relaxed again with 225 atoms): 4.5 h on 16 vCPUs (AMD EPYC).", "The learned potential PET-MAD, finite-difference Hessian to precondition DFT's steps, 3 runs (57 atoms): 67 to 75 s each on 4 vCPUs (AMD EPYC), summing to 3.6 min.", "r²SCAN single point, 7 runs (57 atoms, 1 k-point, charged cell): 15 to 21 s each on 4 vCPUs (AMD EPYC), summing to 2.2 min.", "Together these used 73 vCPU-hours."]}}